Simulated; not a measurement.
{"formula": "Sc4CuAgGa2", "space_group": "R-3m", "property": "relaxed structure and formation energy", "method": {"name": "r²SCAN", "program": "dft", "known_error": "On alloys and other crystals with few anions or none in our tests, it missed measured formation enthalpies by 0.05 eV per atom and volumes by 1.5% on average. Its competing phases and elements may have used one too. Put on one zero, their energies agreed within 0.13 meV per atom in nine of ten, but about one magnetic run in fifty ended in another state."}, "notes": ["A learned potential took the relaxation's first steps, and DFT finished it. No distortion of lower symmetry was looked for, except any that an order of spins or orbitals brings, so the crystal may be unstable against one.", "The hull is built from a list of measured and predicted phases of these elements, in the same method. Most of those were relaxed by a learned potential and then loosely by DFT, which in a few left the potential's cell as it was.", "In our tests the cohesive energies of 22 transition metals missed by 0.4 eV per atom on average, and a compound carries its elements' errors in proportion.", "The states at the Fermi level are averaged over about 0.1 eV.", "A label such as Sc1 counts that element's sites, in the structure's order.", "The formation energy is relative to hcp Sc (ferromagnetic in r²SCAN, unlike the real metal; the moments lower that metal by about 40 meV per Sc atom), fcc Cu, fcc Ag and α-Ga.", "Our list of phases has no other structure of this formula, so none was compared."], "values": {"formation_energy_eV_per_atom": -0.495, "energy_above_hull_meV_per_atom": 10, "cohesive_energy_eV_per_atom": 4.06, "band_gap_eV": 0.0, "states_at_fermi_level_per_eV_per_atom": 0.53, "unenhanced_sommerfeld_coefficient_mJ_per_K2_per_mol_of_atoms": 1.24, "density_g_per_cm3": 5.46, "volume_Å3_per_atom": 18.64, "magnetic_order": "none", "dimensions_of_bonding": 3, "is_polar": false, "nearest_neighbours_Å": {"Sc–Cu": 2.81, "Sc–Ga": 2.85, "Sc–Ag": 2.92}, "neighbours": {"Sc1": "1 Cu at 2.81 Å, 4 Ga (3 at 2.86 and 1 at 2.94 Å), 3 Ag at 2.92 Å and 6 Sc (3 at 3.34 and 3 at 3.44 Å)", "Sc2": "4 Ga (1 at 2.85 and 3 at 2.93 Å), 3 Cu at 2.87 Å, 1 Ag at 2.96 Å and 6 Sc (3 at 3.26 and 3 at 3.34 Å)", "Cu": "8 Sc (2 at 2.81 and 6 at 2.87 Å) and 6 Ga at 3.36 Å", "Ag": "8 Sc (6 at 2.92 and 2 at 2.96 Å) and 6 Ga at 3.32 Å", "Ga": "8 Sc at 2.85 to 2.94 Å, 3 Ag at 3.32 Å and 3 Cu at 3.36 Å"}, "lowest_mixture_of_other_formulas": [{"formula": "Sc3Ga2", "space_group": "I4/mcm", "share_of_atoms": 0.521, "formation_energy_eV_per_atom": -0.643, "structure_is_from": "the Materials Project"}, {"formula": "ScAg2", "space_group": "I4/mmm", "share_of_atoms": 0.188, "formation_energy_eV_per_atom": -0.292, "structure_is_from": "the Materials Project"}, {"formula": "ScCu", "space_group": "Pm-3m", "share_of_atoms": 0.167, "formation_energy_eV_per_atom": -0.27, "structure_is_from": "the Materials Project"}, {"formula": "ScCuGa", "space_group": "Imm2", "share_of_atoms": 0.125, "formation_energy_eV_per_atom": -0.561, "structure_is_from": "Alexandria"}], "energy_above_that_mixture_meV_per_atom": 10}, "structure": {"cell": {"a": 4.726, "c": 23.123}, "sites": [["Sc", "6c", 0, 0, 0.1215], ["Sc", "6c", 0, 0, 0.3718], ["Cu", "3a", 0, 0, 0], ["Ag", "3b", 0, 0, 0.5], ["Ga", "6c", 0, 0, 0.2487]], "relaxed_in": "r²SCAN", "before_relaxation": {"source": "a calculated one from the Alexandria database", "space_group": "R-3m", "cell": {"a": 4.76, "c": 23.246}, "sites": [["Sc", "6c", 0, 0, 0.1213], ["Sc", "6c", 0, 0, 0.3718], ["Cu", "3a", 0, 0, 0], ["Ag", "3b", 0, 0, 0.5], ["Ga", "6c", 0, 0, 0.2487]]}}, "notes_on_the_results": {"notes": ["No lower state came from starting with parallel spins."]}, "run_times": {"relaxation_and_ground_state": ["The learned potential PET-MAD, first guess at the structure, which DFT may not use (8 atoms): 13 s on 4 vCPUs (Intel Xeon).", "r²SCAN single point, 5 runs (8 atoms): from 9 s (256 k-points, light settings) to 22 s (784 k-points) on 4 vCPUs, summing to 78 s.", "r²SCAN relaxation (8 atoms, 256 k-points, 5 steps): 10 s on 4 vCPUs (AMD EPYC).", "r²SCAN single point with band energies (8 atoms, 338 k-points, bands at 154 k-points): 10 s on 16 vCPUs (AMD EPYC).", "Together these used 9.4 vCPU-minutes."]}}